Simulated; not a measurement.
{"formula": "GeTe", "space_group": "R3m", "property": "barrier to an ion's migration", "of": {"ion": "Te", "charge": -2, "mechanism": "vacancy", "path": "the easiest"}, "method": {"name": "a search for hops in the learned potential PET-MAD, which gave no path to be calculated in r²SCAN+rVV10", "program": "UPET 0.3.1 and ASE 3.30", "known_error": "For doubly charged ions in crystals without moments we have compared only four barriers with measurements, which plain r²SCAN missed by 0.1 to 0.3 eV, three of them too low."}, "notes": ["Within one search, any second potential only recalculates the energies, with no atom moved, and its figures aren't given here.", "The values leave out spin–orbit coupling.", "The remaining notes are on the crystal's structure and ground state.", "A real form can lie above another if it is made at high pressure or temperature. DFT can also misrank two forms, as r²SCAN puts rutile above anatase, and hcp Co above bcc.", "Without spin–orbit coupling, a narrow gap in r²SCAN+rVV10 of a compound of Sb, Te, Hg or Tl can be too wide as well as too narrow."], "caution": "The crystal's structure or ground state is in some doubt; see the notes after the results.", "values": {"barrier_eV": null}, "structure": {"cell": {"a": 4.172, "c": 10.811}, "sites": [["Ge", "3a", 0, 0, 0], ["Te", "3a", 0, 0, 0.4677]], "relaxed_in": "r²SCAN+rVV10", "starting_structure": "a calculated one from the Materials Project"}, "ground_state": {"method": "r²SCAN+rVV10", "program": "dft", "energy_above_hull_meV_per_atom": 24, "magnetic_order": "none"}, "notes_on_the_results": {"notes": ["No barrier is given, since in the learned potential PET-MAD an atom of Ge leaves its own site and fills the vacancy, which is then no longer one of Te.", "The search ran in the learned potential PET-MAD, in a supercell of 50 atoms that repeats every 10.8 Å, with the crystal's lattice held. The vacancy and its saddles were then relaxed again in a cell of 250 atoms (20.9 Å), whose energies are given. The potential has no notion of charge.", "The vacancy can rest in several forms. The lowest turned up only along one of the paths, and is on a single site (1 atom of Ge has moved 3.4 Å). Another, which is 0.86 eV higher, is on a single site.", "Energies are counted from the vacancy's lowest form. The hops are one of 4.33 Å along ⟨−1 1 1⟩, with its saddle at 2.30 eV; one of 4.17 Å along a, at 2.47 eV; one of 6.02 Å along ⟨2 −2 1⟩, at 2.71 eV in the smaller cell. A saddle that is given only for the smaller cell couldn't be followed into the larger.", "As the potential relaxes them, without DFT, the hops that it followed to a saddle cross the crystal in all three directions at 2.30 eV, which fails a check and may be far off. That figure doesn't count as a value. Every barrier, place, length and energy here, but the perfect crystal's, comes from structures that the learned potential relaxed and DFT didn't.", "The remaining notes are on the crystal's structure and ground state.", "The crystal lies 24 meV per atom above another structure of this formula, one from Alexandria in space group R-3m, whose strongest bonds, judged by their lengths, form layers."]}, "run_times": {"this_property": ["The learned potential PET-MAD, relaxations and nudged elastic bands for a vacancy's hops (49 atoms, at least 3 paths, minima and saddles relaxed again with 249 atoms): 8.9 min on 16 vCPUs (AMD EPYC)."]}}